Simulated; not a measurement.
{"material": "amorphous SiO₂/largely crystalline HfO₂ with an oxide layer of 50% Al and 50% Tc", "family": "dipole layers between amorphous silica and largely crystalline hafnia", "design": {"dopant": "Tc", "codopant": "Al", "share": 50}, "added_cations_1e14_per_cm2": {"Al": 3.63, "Tc": 3.63}, "method": "Learned potentials made this structure. NEP89 quenched the two films, and PET-MAD relaxed them, and then, with every mass set to 25 u, melted the middle of the stack at 5000 K, held it at 3200 K for 4.5 ps, cooled it to 1400 K in 9 ps and then to 100 K, and relaxed it. r²SCAN at 500 eV (PAW, Γ point, dipole correction) then relaxed it for up to 12 steps, towards 0.12 eV/Å. Atoms tagged 0 stayed where the potentials put them, and those tagged 2 moved as one body. The undoped stacks' and crystalline oxides' values were calculated beforehand in the DFT code, with the same PAW files. A threshold shift is the vacuum step of a blank, which is the same stack with a layer of HfO₂, less this stack's. In trials with Tc alone, no chain of bonds joined the silica to the hafnia in 8 of 11 cells. The shift of such a cell is that of two separate faces with the oxide between them, and not of a bonded gate stack.", "check_against_measurements": "This method missed its check: for six elements, differences between mean shifts were 0.32 V off, where 0.25 was allowed and predicting no change gives 0.44. That supports a large change's direction, and not its size. The other quantities are unchecked. Measured with Al alone, in other stacks: +40 mV for each 10¹⁴/cm² (Suarez-Segovia et al., IEEE Electron Device Letters), and +0.12 V for 0.56 nm of its oxide (Zheng et al., IEEE Transactions on Electron Devices, 2022). No measured shift was compared for Tc.", "limits": "There is no silicon channel, gate metal or fixed charge, and the layer was put at the interface by hand. The potentials have no explicit long-range electrostatics. PET-MAD's energies favour large dipoles more than r²SCAN's do, so it probably exaggerates differences between layers. The slab's free faces can set its gap. The melt's height is fixed by an assumed volume for each oxide, which the added thickness mostly repeats.", "note": "This is one small glass. Its step scatters from glass to glass by 0.6 to 1.2 V, depending on the layer, so only the mean of many is a prediction. A state's shares are as the DFT code divides it among the atoms, and another division would give other shares.", "zero_of_the_shifts": "The blank only adds HfO₂ to HfO₂, which should shift nothing, yet its vacuum step lies 0.26 ± 0.05 V from that of the stack with no layer, for an unknown cause. So the zero of these shifts is unsure by about that much, and those from the blank were mostly more negative than the measured ones.", "r2SCAN": {"vacuum_step_hafnia_less_silica_eV": -0.473, "slab_gap_eV": 0.931, "highest_filled_state_shares": {"Si": 0.0, "O": 0.95, "Hf": 0.04, "Al": 0.0, "Tc": 0.0}, "lowest_empty_state_shares": {"Si": 0.01, "O": 0.5, "Hf": 0.0, "Al": 0.0, "Tc": 0.48}, "threshold_shift_V": -1.832, "largest_force_left_eV_per_angstrom": 0.46, "dopants": {"Al": {"effective_coordination_number": 3.72, "oxygen_bond_angstrom": 1.759, "share_of_its_oxygens_on_Si": 0.46, "share_of_its_oxygens_on_Hf": 0.23}, "Tc": {"effective_coordination_number": 3.88, "oxygen_bond_angstrom": 1.711, "share_of_its_oxygens_on_Si": 0.06, "share_of_its_oxygens_on_Hf": 0.25}}, "Si_O_Si_bridges": 43, "oxygens_on_one_Si": 10, "O_O_bonds": 0}, "structure_from_the_learned_potentials": {"cell_angstrom": [10.5, 10.5, 31.0], "elements": "Si O Si Si Si O O Si O O Si O O O O O Si O Si O O O O Si O Si Si O O O O Si O O O Si Si Si O O O Si Si Si Si O Si O O O O O O Si O O Si O O O O O O O O O Si O O Si O O Hf Hf O O O O Hf O Hf O O O O O O O Hf O O O O Hf Hf O O O Hf Hf O O Hf Hf O O O Hf O O O O O O O Hf Hf O Hf O O O O O O O O Hf O Hf O Hf Hf O O Hf O Hf O Hf O Hf Hf O O Al O O O O Tc O O O O O Al Al Tc O Tc O O O O O Tc Al O O O O", "tags": "0001010000011000011101010110001101000011101101101010110000110100111010112122212111221112112122221221222122112211222122111122111212112112212211111111111111111111111111111111", "positions_angstrom": [[4.517, 4.554, 6.448], [3.075, 4.313, 7.142], [4.161, 9.939, 6.465], [7.552, 10.442, 12.551], [8.043, 7.101, 6.531], [4.424, 0.651, 10.43], [4.951, 3.144, 5.792], [3.866, 0.668, 8.946], [1.1, 3.578, 8.808], [8.564, 9.489, 8.897], [5.426, 1.963, 6.809], [0.979, 1.464, 13.632], [10.359, 4.165, 17.968], [9.339, 2.092, 8.536], [1.422, 2.11, 6.701], [8.844, 5.83, 5.934], [1.598, 0.598, 7.282], [0.057, 9.34, 13.035], [4.928, 1.617, 11.624], [8.867, 0.877, 12.915], [9.036, 8.365, 6.593], [1.856, 2.66, 16.903], [6.899, 2.22, 7.374], [3.043, 8.554, 13.275], [2.257, 0.732, 8.76], [5.768, 4.687, 11.099], [10.442, 0.491, 12.831], [7.51, 6.721, 8.028], [4.508, 1.939, 8.163], [8.569, 0.456, 6.64], [1.836, 7.936, 19.66], [4.263, 0.865, 15.993], [5.689, 4.797, 7.555], [5.066, 8.664, 18.879], [2.621, 10.382, 6.246], [6.006, 6.187, 8.327], [9.541, 4.578, 6.65], [8.461, 1.982, 7.155], [7.293, 4.677, 11.523], [5.651, 5.753, 9.86], [0.714, 0.356, 11.346], [9.264, 9.726, 7.429], [8.855, 8.604, 10.264], [5.23, 2.859, 18.087], [1.624, 3.633, 7.255], [3.626, 1.638, 12.605], [2.579, 1.095, 13.744], [5.227, 0.574, 5.994], [8.014, 9.473, 11.337], [0.638, 4.596, 6.391], [2.303, 8.496, 11.801], [5.017, 7.252, 7.607], [3.117, 1.648, 15.145], [5.632, 9.215, 14.445], [9.304, 4.631, 8.284], [4.519, 5.859, 5.457], [5.155, 7.275, 5.98], [0.322, 10.137, 7.474], [2.606, 9.989, 13.869], [4.672, 8.595, 13.244], [6.736, 7.377, 5.596], [4.433, 5.61, 15.275], [4.384, 8.617, 5.559], [4.37, 9.854, 8.105], [5.081, 2.009, 16.75], [9.729, 4.01, 10.64], [0.856, 9.217, 11.583], [8.979, 3.137, 6.133], [6.766, 3.28, 18.213], [10.008, 3.449, 9.169], [8.502, 7.028, 10.435], [10.487, 8.514, 10.434], [3.718, 2.968, 24.023], [1.998, 6.7, 21.345], [8.961, 1.557, 23.537], [3.72, 1.596, 25.497], [1.97, 4.086, 23.72], [0.184, 0.308, 21.6], [0.219, 2.972, 24.018], [7.149, 2.268, 21.894], [5.33, 1.546, 21.363], [5.402, 3.303, 14.101], [5.466, 1.558, 23.536], [3.716, 6.856, 25.468], [5.646, 4.244, 20.531], [1.91, 5.412, 19.469], [8.859, 7.073, 15.511], [1.973, 9.343, 23.709], [5.793, 6.072, 21.506], [7.595, 5.215, 21.725], [7.218, 4.416, 25.541], [9.275, 5.48, 19.764], [3.715, 4.414, 25.543], [0.221, 8.226, 23.989], [5.466, 5.564, 25.106], [8.966, 4.083, 23.726], [3.752, 10.228, 16.994], [3.724, 9.652, 25.527], [8.971, 0.302, 25.114], [0.097, 9.404, 20.18], [5.466, 4.084, 23.731], [0.22, 4.416, 25.535], [7.221, 8.223, 23.993], [7.482, 4.514, 19.566], [0.217, 6.856, 25.461], [5.464, 6.811, 23.515], [5.785, 10.173, 20.695], [9.084, 6.641, 21.41], [5.475, 9.341, 23.712], [1.97, 6.816, 23.51], [3.674, 0.351, 21.752], [3.117, 7.459, 17.214], [7.215, 1.598, 25.498], [0.222, 9.654, 25.527], [0.22, 1.597, 25.488], [8.957, 1.515, 21.393], [3.722, 8.224, 23.99], [7.215, 6.856, 25.469], [3.583, 4.015, 20.029], [0.29, 8.038, 21.844], [1.871, 2.836, 19.927], [2.015, 10.417, 19.947], [8.962, 6.812, 23.511], [7.225, 9.653, 25.532], [8.943, 2.964, 19.979], [3.71, 5.594, 21.348], [7.588, 0.42, 17.583], [1.97, 5.564, 25.099], [7.822, 8.293, 17.73], [7.215, 2.97, 24.024], [0.199, 2.778, 21.874], [7.093, 8.77, 19.9], [8.968, 5.564, 25.101], [0.381, 5.468, 21.655], [7.182, 7.908, 21.814], [5.473, 0.302, 25.116], [1.974, 1.56, 23.535], [0.199, 4.058, 20.185], [8.97, 9.341, 23.709], [1.974, 0.302, 25.113], [3.608, 8.098, 21.774], [1.94, 1.401, 21.392], [3.752, 9.426, 20.315], [0.055, 3.867, 15.09], [8.486, 10.361, 20.374], [1.775, 6.768, 18.259], [10.278, 10.172, 18.277], [9.69, 1.975, 16.693], [5.172, 3.163, 11.057], [8.012, 5.561, 17.552], [0.837, 3.931, 16.57], [1.819, 5.497, 16.542], [0.056, 7.111, 17.677], [4.862, 5.416, 12.315], [5.221, 0.227, 14.849], [2.558, 7.348, 14.23], [4.479, 8.666, 17.223], [2.965, 6.587, 15.701], [9.198, 0.389, 17.048], [9.323, 9.965, 15.642], [4.372, 4.585, 13.85], [5.433, 8.3, 15.774], [2.78, 4.092, 13.71], [9.076, 8.016, 19.93], [7.089, 9.438, 13.75], [4.207, 4.132, 18.137], [8.839, 7.011, 17.172], [8.644, 5.359, 10.733], [6.316, 0.962, 12.169], [3.674, 2.822, 21.849], [4.7, 2.052, 19.456], [6.574, 6.609, 19.734]]}, "structure_after_r2SCAN": {"cell_angstrom": [10.5, 10.5, 31.0], "elements": "Si O Si Si Si O O Si O O Si O O O O O Si O Si O O O O Si O Si Si O O O O Si O O O Si Si Si O O O Si Si Si Si O Si O O O O O O Si O O Si O O O O O O O O O Si O O Si O O Hf Hf O O O O Hf O Hf O O O O O O O Hf O O O O Hf Hf O O O Hf Hf O O Hf Hf O O O Hf O O O O O O O Hf Hf O Hf O O O O O O O O Hf O Hf O Hf Hf O O Hf O Hf O Hf O Hf Hf O O Al O O O O Tc O O O O O Al Al Tc O Tc O O O O O Tc Al O O O O", "tags": "0001010000011000011101010110001101000011101101101010110000110100111010112122212111221112112122221221222122112211222122111122111212112112212211111111111111111111111111111111", "positions_angstrom": [[4.517, 4.554, 6.448], [3.075, 4.313, 7.142], [4.161, 9.939, 6.465], [7.64, 10.862, 12.488], [8.043, 7.101, 6.531], [4.362, 0.808, 10.454], [4.951, 3.144, 5.792], [3.866, 0.668, 8.946], [1.1, 3.578, 8.808], [8.564, 9.489, 8.897], [5.426, 1.963, 6.809], [1.031, 2.044, 13.564], [10.66, 5.452, 17.888], [9.339, 2.092, 8.536], [1.422, 2.11, 6.701], [8.844, 5.83, 5.934], [1.598, 0.598, 7.282], [0.128, 9.942, 13.105], [4.909, 1.853, 11.574], [8.91, 1.396, 12.696], [9.036, 8.365, 6.593], [1.709, 3.421, 16.912], [6.899, 2.22, 7.374], [3.177, 9.266, 13.401], [2.257, 0.732, 8.76], [5.808, 4.872, 11.109], [10.494, 1.066, 12.768], [7.51, 6.721, 8.028], [4.508, 1.939, 8.163], [8.569, 0.456, 6.64], [1.934, 9.456, 19.571], [4.388, 1.87, 16.085], [5.689, 4.797, 7.555], [5.205, 9.886, 18.959], [2.621, 10.382, 6.246], [6.006, 6.187, 8.327], [9.541, 4.578, 6.65], [8.461, 1.982, 7.155], [7.337, 4.851, 11.513], [5.653, 5.884, 9.855], [0.737, 0.835, 11.287], [9.264, 9.726, 7.429], [8.926, 8.786, 10.362], [5.29, 4.183, 18.005], [1.624, 3.633, 7.255], [3.675, 1.962, 12.63], [2.609, 1.65, 13.838], [5.227, 0.574, 5.994], [8.072, 9.705, 11.41], [0.638, 4.596, 6.391], [2.408, 9.159, 11.943], [5.017, 7.252, 7.607], [3.165, 2.395, 15.142], [5.722, 10.109, 14.549], [9.304, 4.631, 8.284], [4.519, 5.859, 5.457], [5.155, 7.275, 5.98], [0.322, 10.137, 7.474], [2.592, 10.566, 14.169], [4.771, 9.594, 13.3], [6.736, 7.377, 5.596], [4.883, 6.318, 15.234], [4.384, 8.617, 5.559], [4.37, 9.854, 8.105], [5.041, 3.179, 16.756], [9.742, 4.065, 10.63], [0.909, 9.724, 11.658], [8.979, 3.137, 6.133], [6.827, 4.586, 18.157], [10.008, 3.449, 9.169], [8.679, 7.179, 10.523], [10.551, 8.864, 10.604], [3.869, 4.557, 23.931], [2.157, 8.248, 21.295], [9.112, 3.146, 23.446], [3.871, 3.185, 25.405], [2.122, 5.675, 23.629], [0.359, 1.886, 21.58], [0.37, 4.56, 23.926], [7.305, 3.824, 21.787], [5.492, 3.078, 21.299], [5.51, 3.831, 14.124], [5.618, 3.146, 23.445], [3.867, 8.444, 25.376], [5.794, 5.776, 20.388], [2.052, 6.896, 19.426], [9.14, 8.07, 15.236], [2.124, 10.931, 23.617], [5.982, 7.621, 21.379], [7.746, 6.727, 21.649], [7.37, 6.005, 25.45], [9.421, 7.0, 19.608], [3.866, 6.002, 25.451], [0.373, 9.815, 23.897], [5.618, 7.153, 25.015], [9.118, 5.672, 23.634], [3.908, 11.28, 17.156], [3.875, 11.241, 25.435], [9.122, 1.89, 25.023], [0.234, 10.957, 20.182], [5.617, 5.673, 23.639], [0.372, 6.005, 25.444], [7.372, 9.811, 23.901], [7.619, 5.946, 19.424], [0.369, 8.445, 25.369], [5.615, 8.4, 23.423], [5.936, 11.729, 20.528], [9.195, 8.168, 21.273], [5.627, 10.929, 23.62], [2.122, 8.404, 23.419], [3.842, 1.891, 21.684], [3.293, 8.432, 17.232], [7.367, 3.187, 25.407], [0.374, 11.242, 25.435], [0.371, 3.186, 25.396], [9.128, 3.08, 21.341], [3.874, 9.812, 23.899], [7.367, 8.445, 25.378], [3.74, 5.535, 19.937], [0.425, 9.607, 21.753], [2.021, 4.368, 19.859], [2.139, 11.952, 19.888], [9.114, 8.401, 23.42], [7.376, 11.242, 25.44], [9.107, 4.488, 19.89], [3.884, 7.168, 21.219], [7.473, 1.192, 17.992], [2.121, 7.153, 25.008], [8.16, 9.34, 17.414], [7.367, 4.558, 23.932], [0.352, 4.354, 21.796], [7.263, 10.32, 19.748], [9.119, 7.152, 25.01], [0.504, 7.05, 21.559], [7.304, 9.454, 21.685], [5.624, 1.89, 25.024], [2.125, 3.148, 23.444], [0.35, 5.597, 20.118], [9.122, 10.93, 23.618], [2.125, 1.891, 25.021], [3.696, 9.693, 21.688], [2.109, 2.948, 21.323], [3.915, 10.997, 20.222], [0.054, 4.761, 15.161], [8.715, 11.903, 20.361], [1.872, 8.245, 18.296], [10.378, 11.452, 18.112], [9.164, 3.225, 17.037], [5.146, 3.398, 11.014], [8.224, 6.635, 17.336], [1.034, 4.89, 16.515], [2.276, 6.141, 16.215], [0.341, 8.261, 17.394], [4.966, 5.76, 12.263], [5.429, 1.135, 15.046], [2.978, 7.948, 14.274], [4.6, 9.69, 17.331], [3.488, 7.374, 15.82], [9.003, 1.561, 17.194], [9.085, 11.411, 15.64], [4.563, 5.183, 13.929], [5.426, 9.17, 15.848], [2.962, 4.736, 13.929], [9.225, 9.571, 19.806], [7.201, 10.122, 13.87], [4.319, 5.502, 17.983], [9.115, 8.039, 16.902], [8.737, 5.481, 10.77], [6.361, 1.281, 12.023], [3.843, 4.389, 21.76], [4.738, 3.51, 19.418], [6.875, 8.053, 19.604]]}, "run_times": ["melt and quench of 2 cells with the learned potential PET-MAD, 64 runs (172 atoms): 3,551 to 6,414 s each on 4 vCPUs (AMD EPYC, Intel Xeon).", "r²SCAN relaxation, 128 runs (172 atoms): 168 to 1,793 s each on 16 vCPUs (AMD EPYC, Intel Xeon).", "HSE06 single point, 2 runs (172 atoms): 1,101 to 1,253 s each on 16 vCPUs (AMD EPYC, Intel Xeon)."]}